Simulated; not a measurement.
{"series": "the reactions of one bond (at Si204–N187, one of the stack's own Si–N bonds) in a stack of nitrided SiO₂ on the polar faces of 4H-SiC, by the reagent", "what_changes": "the reagent", "about": "These values are gathered from the members' own records, and the series may have further members that aren't given here. A pair of members is compared in the methods that have both. The methods disagree on it if two put it in opposite orders, each by more than any stated margin, and it's otherwise too close to tell if one is within that margin. Signs are counted likewise. A percentage is null where the mean size is within the margin. Agreement between methods doesn't show that they're right.", "quantities": [{"quantity": "the barrier from the start, in eV", "methods_and_checks": ["Plane-wave PAW DFT, with waves that fade out about a cutoff of 510 eV and end at 561, the one k-point (¼, ¼, ¼) and 0.01 eV of Gaussian smearing. A learned potential proposed each route, and r²SCAN and HSE06 each relaxed its ends and its elastic band, unless a member's note says otherwise. The other hybrids are single points on HSE06's path, and the other functionals on r²SCAN's. Each member has its own lowest route, so the partner atoms can differ, as well as what the series changes. A route has a start and an end. Each is this route's own local minimum, with the reactants or the products side by side, and their lowest form can lie well under it. Against 10 measured activation energies of H₂'s reaction with dangling bonds and of the H's loss, with zero-point terms, HSE06 was 0.35 eV off on average (16% of their size). That missed our marks, but beat predicting no change between like cases. The others' mean misses were: HISS 0.36 eV (17%), r²SCAN 0.39 eV (18%). At the Si and Ge of a channel, its barriers counted from H₂ in the gas were on average 0.33 eV too low (21%), and its energies to free an H atom 0.48 eV too high (18%). Some of the measured barriers count from H₂ dissolved in the oxide, which could move that first error by 0.1 eV (6%) either way. Those are all in Si, SiGe, SiC or SiO₂, and no other material's, passivant's or step's energy was checked."], "members": [{"member": "HF", "note": "The step is Si–N + HF → Si–F + H–N. In HSE06 and r²SCAN an atom over 5 Å away moves by over 0.4 Å between the ends, so the energies may include a change in the stack itself.", "HSE06": 1.27, "HISS": 1.32, "r²SCAN": 1.21, "r²SCAN+rVV10": 1.2, "RPBE": 1.35}, {"member": "H₂", "note": "The step is Si–N + H₂ → Si–H + H–N. In HSE06 and r²SCAN an atom over 5 Å away moves by over 0.4 Å between the ends, so the energies may include a change in the stack itself.", "HSE06": 2.24, "HISS": 2.34, "r²SCAN": 2.23, "r²SCAN+rVV10": 2.22, "RPBE": 2.4}, {"member": "H₂O", "note": "The step is Si–N + H₂O → Si–OH + H–N. In HSE06 and r²SCAN an atom over 5 Å away moves by over 0.4 Å between the ends, so the energies may include a change in the stack itself.", "HSE06": 1.32, "HISS": 1.38, "r²SCAN": 1.33, "r²SCAN+rVV10": 1.33, "RPBE": 1.52}], "agreement": {"margin": 0.05, "all methods": {"on_each_member's_sign": {"agree": 3, "disagree": 0}, "on_each_pair's_order": {"agree": 2, "disagree": 0, "too_close_to_tell": 1}}, "HISS against HSE06": {"on_each_member's_sign": {"agree": 3, "disagree": 0}, "on_each_pair's_order": {"agree": 2, "disagree": 0, "too_close_to_tell": 1}, "mean_difference": 0.07, "mean_absolute_difference_as_percent_of_the_mean_size": 4.3, "mean_absolute_difference_in_changes_between_members_as_percent_of_their_mean_size": 5.2}, "r²SCAN against HSE06": {"on_each_member's_sign": {"agree": 3, "disagree": 0}, "on_each_pair's_order": {"agree": 2, "disagree": 0, "too_close_to_tell": 1}, "mean_difference": -0.02, "mean_absolute_difference_as_percent_of_the_mean_size": 1.7, "mean_absolute_difference_in_changes_between_members_as_percent_of_their_mean_size": 7.2}, "r²SCAN+rVV10 against HSE06": {"on_each_member's_sign": {"agree": 3, "disagree": 0}, "on_each_pair's_order": {"agree": 2, "disagree": 0, "too_close_to_tell": 1}, "mean_difference": -0.0267, "mean_absolute_difference_as_percent_of_the_mean_size": 2.1, "mean_absolute_difference_in_changes_between_members_as_percent_of_their_mean_size": 8.2}, "RPBE against HSE06": {"on_each_member's_sign": {"agree": 3, "disagree": 0}, "on_each_pair's_order": {"agree": 2, "disagree": 0, "too_close_to_tell": 1}, "mean_difference": 0.147, "mean_absolute_difference_as_percent_of_the_mean_size": 9.1, "mean_absolute_difference_in_changes_between_members_as_percent_of_their_mean_size": 12.4}}}, {"quantity": "the reverse barrier, in eV", "methods_and_checks": ["Plane-wave PAW DFT, with waves that fade out about a cutoff of 510 eV and end at 561, the one k-point (¼, ¼, ¼) and 0.01 eV of Gaussian smearing. A learned potential proposed each route, and r²SCAN and HSE06 each relaxed its ends and its elastic band, unless a member's note says otherwise. The other hybrids are single points on HSE06's path, and the other functionals on r²SCAN's. Each member has its own lowest route, so the partner atoms can differ, as well as what the series changes. A route has a start and an end. Each is this route's own local minimum, with the reactants or the products side by side, and their lowest form can lie well under it. Against 10 measured activation energies of H₂'s reaction with dangling bonds and of the H's loss, with zero-point terms, HSE06 was 0.35 eV off on average (16% of their size). That missed our marks, but beat predicting no change between like cases. The others' mean misses were: HISS 0.36 eV (17%), r²SCAN 0.39 eV (18%). At the Si and Ge of a channel, its barriers counted from H₂ in the gas were on average 0.33 eV too low (21%), and its energies to free an H atom 0.48 eV too high (18%). Some of the measured barriers count from H₂ dissolved in the oxide, which could move that first error by 0.1 eV (6%) either way. Those are all in Si, SiGe, SiC or SiO₂, and no other material's, passivant's or step's energy was checked."], "members": [{"member": "HF", "note": "The step is Si–N + HF → Si–F + H–N. In HSE06 and r²SCAN an atom over 5 Å away moves by over 0.4 Å between the ends, so the energies may include a change in the stack itself.", "HSE06": 1.32, "HISS": 1.48, "r²SCAN": 1.32, "r²SCAN+rVV10": 1.3, "RPBE": 1.17}, {"member": "H₂", "note": "The step is Si–N + H₂ → Si–H + H–N. In HSE06 and r²SCAN an atom over 5 Å away moves by over 0.4 Å between the ends, so the energies may include a change in the stack itself.", "HSE06": 1.4, "HISS": 1.56, "r²SCAN": 1.34, "r²SCAN+rVV10": 1.33, "RPBE": 1.29}, {"member": "H₂O", "note": "The step is Si–N + H₂O → Si–OH + H–N. In HSE06 and r²SCAN an atom over 5 Å away moves by over 0.4 Å between the ends, so the energies may include a change in the stack itself.", "HSE06": 0.96, "HISS": 1.1, "r²SCAN": 0.97, "r²SCAN+rVV10": 0.95, "RPBE": 0.89}], "agreement": {"margin": 0.05, "all methods": {"on_each_member's_sign": {"agree": 3, "disagree": 0}, "on_each_pair's_order": {"agree": 2, "disagree": 0, "too_close_to_tell": 1}}, "HISS against HSE06": {"on_each_member's_sign": {"agree": 3, "disagree": 0}, "on_each_pair's_order": {"agree": 3, "disagree": 0}, "mean_difference": 0.153, "mean_absolute_difference_as_percent_of_the_mean_size": 12.5, "mean_absolute_difference_in_changes_between_members_as_percent_of_their_mean_size": 4.5}, "r²SCAN against HSE06": {"on_each_member's_sign": {"agree": 3, "disagree": 0}, "on_each_pair's_order": {"agree": 2, "disagree": 0, "too_close_to_tell": 1}, "mean_difference": -0.0167, "mean_absolute_difference_as_percent_of_the_mean_size": 1.9, "mean_absolute_difference_in_changes_between_members_as_percent_of_their_mean_size": 15.9}, "r²SCAN+rVV10 against HSE06": {"on_each_member's_sign": {"agree": 3, "disagree": 0}, "on_each_pair's_order": {"agree": 2, "disagree": 0, "too_close_to_tell": 1}, "mean_difference": -0.0333, "mean_absolute_difference_as_percent_of_the_mean_size": 2.7, "mean_absolute_difference_in_changes_between_members_as_percent_of_their_mean_size": 13.6}, "RPBE against HSE06": {"on_each_member's_sign": {"agree": 3, "disagree": 0}, "on_each_pair's_order": {"agree": 3, "disagree": 0}, "mean_difference": -0.11, "mean_absolute_difference_as_percent_of_the_mean_size": 9.0, "mean_absolute_difference_in_changes_between_members_as_percent_of_their_mean_size": 18.2}}}, {"quantity": "the reaction energy, in eV", "methods_and_checks": ["Plane-wave PAW DFT, with waves that fade out about a cutoff of 510 eV and end at 561, the one k-point (¼, ¼, ¼) and 0.01 eV of Gaussian smearing. A learned potential proposed each route, and r²SCAN and HSE06 each relaxed its ends and its elastic band, unless a member's note says otherwise. The other hybrids are single points on HSE06's path, and the other functionals on r²SCAN's. Each member has its own lowest route, so the partner atoms can differ, as well as what the series changes. A route has a start and an end. Each is this route's own local minimum, with the reactants or the products side by side, and their lowest form can lie well under it. Against 10 measured activation energies of H₂'s reaction with dangling bonds and of the H's loss, with zero-point terms, HSE06 was 0.35 eV off on average (16% of their size). That missed our marks, but beat predicting no change between like cases. The others' mean misses were: HISS 0.36 eV (17%), r²SCAN 0.39 eV (18%). At the Si and Ge of a channel, its barriers counted from H₂ in the gas were on average 0.33 eV too low (21%), and its energies to free an H atom 0.48 eV too high (18%). Some of the measured barriers count from H₂ dissolved in the oxide, which could move that first error by 0.1 eV (6%) either way. Those are all in Si, SiGe, SiC or SiO₂, and no other material's, passivant's or step's energy was checked."], "members": [{"member": "HF", "note": "The step is Si–N + HF → Si–F + H–N. In HSE06 and r²SCAN an atom over 5 Å away moves by over 0.4 Å between the ends, so the energies may include a change in the stack itself.", "HSE06": -0.05, "HISS": -0.16, "r²SCAN": -0.1, "r²SCAN+rVV10": -0.09, "RPBE": 0.19}, {"member": "H₂", "note": "The step is Si–N + H₂ → Si–H + H–N. In HSE06 and r²SCAN an atom over 5 Å away moves by over 0.4 Å between the ends, so the energies may include a change in the stack itself.", "HSE06": 0.84, "HISS": 0.78, "r²SCAN": 0.89, "r²SCAN+rVV10": 0.89, "RPBE": 1.11}, {"member": "H₂O", "note": "The step is Si–N + H₂O → Si–OH + H–N. In HSE06 and r²SCAN an atom over 5 Å away moves by over 0.4 Å between the ends, so the energies may include a change in the stack itself.", "HSE06": 0.36, "HISS": 0.28, "r²SCAN": 0.37, "r²SCAN+rVV10": 0.37, "RPBE": 0.63}], "agreement": {"margin": 0.05, "all methods": {"on_each_member's_sign": {"agree": 2, "disagree": 1}, "on_each_pair's_order": {"agree": 3, "disagree": 0}}, "HISS against HSE06": {"on_each_member's_sign": {"agree": 2, "disagree": 0, "too_close_to_tell": 1}, "on_each_pair's_order": {"agree": 3, "disagree": 0}, "mean_difference": -0.0833, "mean_absolute_difference_as_percent_of_the_mean_size": 20.0, "mean_absolute_difference_in_changes_between_members_as_percent_of_their_mean_size": 5.6}, "r²SCAN against HSE06": {"on_each_member's_sign": {"agree": 2, "disagree": 0, "too_close_to_tell": 1}, "on_each_pair's_order": {"agree": 3, "disagree": 0}, "mean_difference": 0.00333, "mean_absolute_difference_as_percent_of_the_mean_size": 8.8, "mean_absolute_difference_in_changes_between_members_as_percent_of_their_mean_size": 11.2}, "r²SCAN+rVV10 against HSE06": {"on_each_member's_sign": {"agree": 2, "disagree": 0, "too_close_to_tell": 1}, "on_each_pair's_order": {"agree": 3, "disagree": 0}, "mean_difference": 0.00667, "mean_absolute_difference_as_percent_of_the_mean_size": 8.0, "mean_absolute_difference_in_changes_between_members_as_percent_of_their_mean_size": 10.1}, "RPBE against HSE06": {"on_each_member's_sign": {"agree": 2, "disagree": 0, "too_close_to_tell": 1}, "on_each_pair's_order": {"agree": 3, "disagree": 0}, "mean_difference": 0.26, "mean_absolute_difference_as_percent_of_the_mean_size": 62.4, "mean_absolute_difference_in_changes_between_members_as_percent_of_their_mean_size": 3.4}}}, {"quantity": "the top's height over the separated reactants, with the site neutral, any molecule in the gas and any carrier at the band edge of 4H-SiC, in eV", "methods_and_checks": ["Plane-wave PAW DFT, with waves that fade out about a cutoff of 510 eV and end at 561, the one k-point (¼, ¼, ¼) and 0.01 eV of Gaussian smearing. A learned potential proposed each route, and r²SCAN and HSE06 each relaxed its ends and its elastic band, unless a member's note says otherwise. The other hybrids are single points on HSE06's path, and the other functionals on r²SCAN's. Each member has its own lowest route, so the partner atoms can differ, as well as what the series changes. A route has a start and an end. Each is this route's own local minimum, with the reactants or the products side by side, and their lowest form can lie well under it. Against 10 measured activation energies of H₂'s reaction with dangling bonds and of the H's loss, with zero-point terms, HSE06 was 0.35 eV off on average (16% of their size). That missed our marks, but beat predicting no change between like cases. The others' mean misses were: HISS 0.36 eV (17%), r²SCAN 0.39 eV (18%). At the Si and Ge of a channel, its barriers counted from H₂ in the gas were on average 0.33 eV too low (21%), and its energies to free an H atom 0.48 eV too high (18%). Some of the measured barriers count from H₂ dissolved in the oxide, which could move that first error by 0.1 eV (6%) either way. Those are all in Si, SiGe, SiC or SiO₂, and no other material's, passivant's or step's energy was checked."], "members": [{"member": "HF", "note": "The step is Si–N + HF → Si–F + H–N. In HSE06 and r²SCAN an atom over 5 Å away moves by over 0.4 Å between the ends, so the energies may include a change in the stack itself.", "HSE06": 1.07, "HISS": 1.09, "r²SCAN": 0.83, "r²SCAN+rVV10": 0.66, "RPBE": 1.43}, {"member": "H₂", "note": "The step is Si–N + H₂ → Si–H + H–N. In HSE06 and r²SCAN an atom over 5 Å away moves by over 0.4 Å between the ends, so the energies may include a change in the stack itself.", "HSE06": 2.29, "HISS": 2.37, "r²SCAN": 2.23, "r²SCAN+rVV10": 2.13, "RPBE": 2.57}, {"member": "H₂O", "note": "The step is Si–N + H₂O → Si–OH + H–N. In HSE06 and r²SCAN an atom over 5 Å away moves by over 0.4 Å between the ends, so the energies may include a change in the stack itself.", "HSE06": 1.25, "HISS": 1.25, "r²SCAN": 1.03, "r²SCAN+rVV10": 0.8, "RPBE": 1.81}], "agreement": {"margin": 0.05, "all methods": {"on_each_member's_sign": {"agree": 3, "disagree": 0}, "on_each_pair's_order": {"agree": 3, "disagree": 0}}, "HISS against HSE06": {"on_each_member's_sign": {"agree": 3, "disagree": 0}, "on_each_pair's_order": {"agree": 3, "disagree": 0}, "mean_difference": 0.0333, "mean_absolute_difference_as_percent_of_the_mean_size": 2.2, "mean_absolute_difference_in_changes_between_members_as_percent_of_their_mean_size": 6.6}, "r²SCAN against HSE06": {"on_each_member's_sign": {"agree": 3, "disagree": 0}, "on_each_pair's_order": {"agree": 3, "disagree": 0}, "mean_difference": -0.173, "mean_absolute_difference_as_percent_of_the_mean_size": 11.3, "mean_absolute_difference_in_changes_between_members_as_percent_of_their_mean_size": 14.8}, "r²SCAN+rVV10 against HSE06": {"on_each_member's_sign": {"agree": 3, "disagree": 0}, "on_each_pair's_order": {"agree": 3, "disagree": 0}, "mean_difference": -0.34, "mean_absolute_difference_as_percent_of_the_mean_size": 22.1, "mean_absolute_difference_in_changes_between_members_as_percent_of_their_mean_size": 23.8}, "RPBE against HSE06": {"on_each_member's_sign": {"agree": 3, "disagree": 0}, "on_each_pair's_order": {"agree": 3, "disagree": 0}, "mean_difference": 0.4, "mean_absolute_difference_as_percent_of_the_mean_size": 26.0, "mean_absolute_difference_in_changes_between_members_as_percent_of_their_mean_size": 23.0}}}]}